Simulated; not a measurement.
{"formula": "NaCa3OsO6", "space_group": "R-3c", "property": "magnetic ordering temperature, exchange couplings and magnons", "method": {"name": "r²SCAN linear response, with a classical Monte Carlo", "program": "The DFT code and UppASD 6.0.2", "known_error": "On insulators it came within a fifth of the measured ordering temperature for 10 of 16 in our first test, but within a quarter for only 3 of 11 in a second, where it gave 0.5 to 5 times the measured one."}, "notes": ["The spins are turned slightly, with all the electrons free to relax, and the energy is mapped on E = −Σ J e·e over pairs of unit vectors, so a positive J favours parallel spins.", "The magnons are from linear spin-wave theory without anisotropy.", "The response is on a k-mesh of 80 points, with 232 empty bands and a smearing of 0.05 eV.", "Moments on 4d and 5d elements, here Os, often shrink when they're turned far, which this model leaves out. Of the insulators on which we first tested this response against measurement, only one had such spins.", "The Curie–Weiss temperature is much rougher than an ordering temperature, and can have the wrong sign where couplings compete.", "A coupling's neighbours are the number of such pairs that an atom of its first site has, on average.", "With the same couplings, quantum spins S would have mean-field and Curie–Weiss temperatures (S + 1)/S times as large as these classical ones.", "The values leave out spin–orbit coupling.", "The remaining notes are on the crystal's structure and ground state.", "With spin–orbit coupling a gap in r²SCAN is usually too narrow, so it needn't be nearer the real one than the gap without.", "The magnetic orders were compared without spin–orbit coupling, which is strong on Os, and can change which is lowest.", "r²SCAN can choose the wrong magnetic order, or give one to a crystal that really has none."], "caution": "Some of these results are doubtful; see the notes after them.", "values": {"neel_temperature_K": 93, "mean_field_temperature_K": 125, "curie_weiss_temperature_K": -155, "model_keeps_the_order": true, "magnon_bandwidth_meV": 23, "fastest_magnon_speed_km_per_s": 12, "mean_spins_with_what_they_induce_μB": {"Os": 2.91}, "chief_couplings": [{"pair": "Os–Os", "distance_Å": 5.58, "neighbours": 2, "spins": "opposed", "J_meV": -5.43}, {"pair": "Os–Os", "distance_Å": 5.66, "neighbours": 6, "spins": "opposed", "J_meV": -4.22}, {"pair": "Os–Os", "distance_Å": 6.51, "neighbours": 6, "spins": "parallel", "J_meV": -0.66}]}, "structure": {"cell": {"a": 9.254, "c": 11.157}, "sites": [["Na", "6a", 0, 0, 0.25], ["Ca", "18e", 0.3529, 0, 0.25], ["Os", "6b", 0, 0, 0], ["O", "36f", 0.0319, 0.1892, 0.3996]], "relaxed_in": "r²SCAN", "starting_structure": "a guess, made by putting other elements into another crystal's structure, and relaxing or resizing it with learned potentials"}, "ground_state": {"method": "r²SCAN", "program": "dft", "energy_above_hull_meV_per_atom": 0, "magnetic_order": "antiferromagnetic"}, "notes_on_the_results": {"notes": ["In this calculation it is an insulator. The moment on O (0.11 μB) counts as induced, and not as a spin.", "All of one atom's couplings add up to: Os +32.2 meV. In such a sum each counts as positive where it favours this order. The model fades them out between 7 and 14 Å, and each sum is of the faded ones, though the chief couplings are given whole. In the model, parallel spins lie 36 meV per spin above this order, with the structure held.", "In the model this order is stable against every small turn, so no spiral, canting or other order lies lower.", "In our tests this response put near neighbours' couplings up to about 4 meV too far in favour of the order that it started from. With couplings as weak as these, that can decide whether the order is stable, and raise its temperature and its magnons' energies and speeds.", "The remaining notes are on the crystal's structure and ground state.", "Without a U, the gap in r²SCAN of a compound with moments on an open d shell can be several times too narrow."]}, "run_times": {"this_property": ["r²SCAN single point (22 atoms, 54 k-points, spin-polarised, light settings): 26 s on 4 vCPUs (Intel Xeon).", "r²SCAN single point with exchange couplings (22 atoms, 80 k-points, spin-polarised): 2.8 min on 16 vCPUs (Intel Xeon).", "UppASD, classical Heisenberg Monte Carlo temperature scan with the model's ground state and spin waves (2 spins and 64 couplings per cell, supercells of some thousands of spins): 16 s on 16 vCPUs (Intel Xeon).", "Together these used 50 vCPU-minutes."]}}